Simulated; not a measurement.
{"formula": "Sc2AgAl3", "space_group": "P-6m2", "property": "relaxed structure and formation energy", "method": {"name": "r²SCAN", "program": "dft", "known_error": "On alloys and other crystals with few anions or none in our tests, it missed measured formation enthalpies by 0.05 eV per atom and volumes by 1.5% on average. Its competing phases and elements may have used any of our builds. Put on one zero, their energies agreed within 0.13 meV per atom in nine of ten, but about one magnetic run in fifty ended in another state."}, "notes": ["A learned potential took the relaxation's first steps, and DFT finished it. No distortion of lower symmetry was looked for, except any that an order of spins or orbitals brings, so the crystal may be unstable against one.", "The hull is built from a list of measured and predicted phases of these elements, in the same method. Most of those were relaxed by a learned potential and then loosely by DFT, which in a few left the potential's cell as it was.", "In our tests the cohesive energies of 22 transition metals missed by 0.4 eV per atom on average, and a compound carries its elements' errors in proportion.", "The states at the Fermi level are averaged over about 0.1 eV.", "A label such as Al1 counts that element's sites, in the structure's order.", "The formation energy is relative to hcp Sc (ferromagnetic in r²SCAN, unlike the real metal; the moments lower that metal by about 40 meV per Sc atom), fcc Ag and fcc Al."], "values": {"formation_energy_eV_per_atom": -0.435, "energy_above_hull_meV_per_atom": 40, "cohesive_energy_eV_per_atom": 4.05, "band_gap_eV": 0.0, "states_at_fermi_level_per_eV_per_atom": 0.59, "unenhanced_sommerfeld_coefficient_mJ_per_K2_per_mol_of_atoms": 1.38, "density_g_per_cm3": 4.18, "volume_Å3_per_atom": 18.47, "magnetic_order": "none", "list_of_orders": [{"order": "parallel spins", "energy_meV_per_magnetic_atom": -5.1}, {"order": "no moments", "energy_meV_per_magnetic_atom": 0}], "dimensions_of_bonding": 3, "is_polar": false, "nearest_neighbours_Å": {"Ag–Al": 2.6, "Al–Al": 2.6, "Sc–Ag": 3.04}, "neighbours": {"Sc": "3 Ag at 3.04 Å, 9 Al (3 at 3.04 and 6 at 3.05 Å) and 2 Sc at 3.14 and 3.17 Å", "Ag": "5 Al (3 at 2.60 and 2 at 3.15 Å) and 6 Sc at 3.04 Å", "Al1": "3 Al at 2.60 Å, 6 Sc at 3.05 Å and 2 Ag at 3.15 Å", "Al2": "3 Ag at 2.60 Å, 6 Sc at 3.04 Å and 2 Al at 3.15 Å", "Al3": "5 Al (3 at 2.60 and 2 at 3.15 Å) and 6 Sc at 3.05 Å"}, "lowest_mixture_of_other_formulas": [{"formula": "ScAl2", "space_group": "Fd-3m", "share_of_atoms": 0.75, "formation_energy_eV_per_atom": -0.53, "structure_is_from": "the Materials Project"}, {"formula": "ScAg2", "space_group": "I4/mmm", "share_of_atoms": 0.25, "formation_energy_eV_per_atom": -0.292, "structure_is_from": "the Materials Project"}], "energy_above_that_mixture_meV_per_atom": 36}, "structure": {"cell": {"a": 4.505, "c": 6.306}, "sites": [["Sc", "2g", 0, 0, 0.2487], ["Ag", "1c", "1/3", "2/3", 0], ["Al", "1d", "1/3", "2/3", 0.5], ["Al", "1e", "2/3", "1/3", 0], ["Al", "1f", "2/3", "1/3", 0.5]], "relaxed_in": "r²SCAN", "before_relaxation": {"source": "a calculated one, made by putting other elements into a structure from the Materials Project or the Crystallography Open Database and relaxing it with the learned potential PET-OMat", "space_group": "P3m1", "cell": {"a": 4.516, "c": 6.383}, "sites": [["Sc", "1a", 0, 0, 0], ["Sc", "1a", 0, 0, 0.4969], ["Ag", "1b", "1/3", "2/3", 0.2332], ["Al", "1b", "1/3", "2/3", 0.7648], ["Al", "1c", "2/3", "1/3", 0.2605], ["Al", "1c", "2/3", "1/3", 0.7309]]}}, "notes_on_the_results": {"notes": ["The crystal's relaxation began in space group P3m1 with 6 atoms in the primitive cell, and ended within 0.03 Å of the higher symmetry of space group P-6m2.", "The crystal lies 40 meV per atom above another structure of this formula, one from our own calculations in space group P6_3/mmc. That structure has a formation energy of −0.475 eV per atom and 18.1 Å³ per atom, and is listed with 12 atoms in its primitive cell. On its own mesh of k-points, that structure's gap is zero in r²SCAN.", "This is the lowest state found from seven collinear starts. The list's distances and energies, per Sc, are from rougher runs with fewer k-points, on the structure relaxed from parallel spins. With the two compared states relaxed and with the full k-points, the lowest of them loses its moments."]}, "run_times": {"relaxation_and_ground_state": ["The learned potential PET-MAD, first guess at the structure, which DFT may not use (6 atoms): 12 s on 4 vCPUs (Intel Xeon).", "r²SCAN single point, 9 runs: from 7 s (6 atoms, 384 k-points, light settings) to 29 s (12 atoms, 192 k-points, spin-polarised, light settings) on 4 vCPUs (AMD EPYC), summing to 2.3 min.", "r²SCAN single point, 6 runs (12 atoms, 192 k-points, spin-polarised, light settings): 17 to 26 s each on 16 vCPUs (AMD EPYC), summing to 2.1 min.", "r²SCAN relaxation, 2 runs (6 atoms, 384 k-points): 15 s (4 steps) and 16 s (6 steps) on 4 vCPUs (AMD EPYC).", "r²SCAN relaxation, 5 runs (6 atoms): from 10 s (384 k-points, spin-polarised, 3 steps) to 28 s (972 k-points, spin-polarised, 7 steps) on 16 vCPUs (AMD EPYC), summing to 88 s.", "r²SCAN single point with band energies (6 atoms, 525 k-points, bands at 231 k-points): 15 s on 4 vCPUs (AMD EPYC).", "Together these used 70 vCPU-minutes."]}}